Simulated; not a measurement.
{"formula": "InOF", "space_group": "Fddd", "property": "surface energy and band edges", "of": {"face": "(0 0 1)", "termination": "half a plane of F, with O at 0.12 Å beneath it as cut"}, "method": {"name": "r²SCAN on a slab, with HSE06 for the band edges that are marked so", "program": "dft", "known_error": "In our tests on ten faces, ionisation energies were on average 0.4 eV off in HSE06 and 0.8 in r²SCAN, and up to 1.1 and 1.7 too low (MgO), and seven faces' affinities 0.3 and 0.4 eV off on average, and up to 0.9 and 1.2; the surface energy is untested."}, "notes": ["The band edges are the crystal's own, and leave out the face's states in the gap.", "The cut leaves half of one plane on each side, and a face that ends in a whole plane can have very different values.", "The cut breaks 13.5 In–O (2.19 Å) and 6.8 In–F (2.14 Å) bonds per nm², for the two new faces together.", "The slab is bare and stoichiometric. A learned potential (PET-OMat) chose its cut and starting positions, from which r²SCAN relaxed it, with its middle held. A reconstruction may have been missed.", "The remaining notes are on the crystal's structure and ground state.", "The gap of an oxide of Zn, Cd, In or tetravalent Sn in r²SCAN is often half the real one."], "caution": "Some of these results are doubtful; see the notes after them.", "values": {"surface_energy_J_per_m2": 1.35, "ionisation_energy_eV": 8.56, "electron_affinity_eV": 6.42, "ionisation_energy_hse06_eV": 9.32, "electron_affinity_hse06_eV": 6.21, "gap_at_face_eV": 1.59, "filled_surface_states_above_valence_top_eV": 0.55, "tensile_surface_stress_averaged_over_directions_N_per_m": 3.5, "outer_atoms_move_out_from_slab_middle_A": {"F": -0.12}}, "structure": {"origin_choice": 2, "cell": {"a": 7.06, "b": 8.392, "c": 10.224}, "sites": [["In", "16f", 0.125, 0.4246, 0.125], ["O", "16g", 0.125, 0.125, 0.4884], ["F", "16c", 0, 0, 0]], "relaxed_in": "r²SCAN", "starting_structure": "a measured one from the Crystallography Open Database", "slab": {"atoms": 48, "thickness_A": 20.4, "surface_cell": {"a": 5.48, "b": 5.48, "gamma": 99.9}}}, "ground_state": {"method": "r²SCAN", "program": "dft", "energy_above_hull_meV_per_atom": 0, "magnetic_order": "none"}, "notes_on_the_results": {"notes": ["Relaxing forms new In–F bonds of 2.21 Å in place of severed ones.", "It moves F atoms by up to 1.4 Å, so the values are of a face that has rearranged, and may no longer end as it was cut."]}, "run_times": {"this_property": ["The learned potential PET-OMat, first guess at the structure, which DFT may not use (12 atoms): 9 s on 4 vCPUs (AMD EPYC).", "The learned potential PET-OMat, screening and relaxations of candidate slabs, 4 runs (at most 128 atoms): from 78 s (1 face) to 8.3 min (12 faces) on 16 vCPUs (Intel Xeon), summing to 13 min.", "r²SCAN relaxation in a fixed cell, 2 runs (cell with vacuum): 16 s (48 atoms, 9 k-points, 5 steps) and 44 s (72 atoms, 6 k-points, 9 steps) on 16 vCPUs (AMD EPYC).", "r²SCAN single point, 2 runs (cell with vacuum): 16 s (48 atoms, 12 k-points) and 22 s (72 atoms, 8 k-points) on 16 vCPUs.", "r²SCAN single point, 2 runs: 11 s (12 atoms, 96 k-points) and 16 s (24 atoms, 48 k-points) on 4 vCPUs (Intel Xeon 6975P-C).", "r²SCAN relaxation in a fixed cell, 4 runs (cell with vacuum): from 22 s (36 atoms, 9 k-points, 6 steps) to 3.2 min (120 atoms, 6 k-points, 7 steps) on 16 vCPUs (Intel Xeon), summing to 5.1 min.", "r²SCAN single point, 6 runs (cell with vacuum): from 11 s (36 atoms, 16 k-points) to 1.7 min (120 atoms, 8 k-points) on 16 vCPUs, summing to 4.9 min.", "r²SCAN single point, 3 runs: from 7 s (12 atoms, 80 k-points) to 46 s (48 atoms, 4 k-points, cell with vacuum) on 4 vCPUs (Intel Xeon), summing to 83 s.", "r²SCAN single point with band energies, 3 runs (cell with vacuum): from 93 s (72 atoms, 12 k-points, bands at 16 k-points) to 3.0 min (120 atoms, 8 k-points, bands at 17 k-points) on 16 vCPUs (Intel Xeon), summing to 6.3 min.", "r²SCAN single point with band energies, 2 runs (12 atoms, bands at 1 k-point): 7 s (75 k-points) and 11 s (4×4×4 k-mesh) on 4 vCPUs (Intel Xeon).", "HSE06 single point with band energies (12 atoms, 75 k-points, bands at 1 k-point): 13 s on 16 vCPUs (AMD EPYC 9R45).", "HSE06 single point, 3 runs (cell with vacuum): from 43 s (48 atoms, 4 k-points) to 2.1 min (72 atoms, 4 k-points) on 16 vCPUs (Intel Xeon), summing to 3.8 min.", "Together these used 9.4 vCPU-hours.", "These runs were for 3 cuts of its faces together."]}}